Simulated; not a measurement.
{"formula": "C14H12N2O5", "space_group": "P-1", "property": "Bader charges", "method": {"name": "r²SCAN+rVV10, with Bader's analysis of the density", "program": "our DFT code", "known_error": "In our tests on over 100 crystals, our DFT code's and VASP's mean charges of an element differed by 0.01 e in the median, and by about 0.3 e at most, in perchlorates, where our DFT code's match a calculation with all the electrons."}, "notes": ["Sites are numbered by element in the order of the structure's list, and are given only where an element's atoms differ by 0.05 e or more.", "A Bader charge is not an oxidation state: in a salt it's usually smaller, and in an alloy it also counts how the atoms share the space.", "Our own script averages the atoms' charges, and gives any maximum of the density on a bond between two like atoms of a non-metal or metalloid to those atoms.", "The remaining notes are on the crystal's structure and ground state.", "In a crystal of molecules, the gap in r²SCAN+rVV10 was typically 35 to 45% narrower than by G₀W₀ in our tests."], "structure": {"cell": {"a": 5.243, "b": 9.255, "c": 13.449, "alpha": 74.46, "beta": 87.19, "gamma": 76.72}, "sites": [["C", "2i", 0.0023, 0.3448, 0.378], ["C", "2i", 0.1086, 0.777, 0.5496], ["C", "2i", 0.1183, 0.0825, 0.8218], ["C", "2i", 0.2757, 0.6024, 0.1253], ["C", "2i", 0.2914, 0.8489, 0.5654], ["C", "2i", 0.3008, 0.651, 0.0202], ["C", "2i", 0.2852, 0.1896, 0.7832], ["C", "2i", 0.323, 0.2429, 0.6778], ["C", "2i", 0.3931, 0.1984, 0.961], ["C", "2i", 0.4165, 0.6551, 0.1893], ["C", "2i", 0.4171, 0.2421, 0.8525], ["C", "2i", 0.4387, 0.8314, 0.6607], ["C", "2i", 0.4695, 0.7492, 0.977], ["C", "2i", 0.4835, 0.3444, 0.6422], ["H", "2i", 0.0273, 0.8109, 0.472], ["H", "2i", 0.0959, 0.0374, 0.9043], ["H", "2i", 0.1518, 0.5243, 0.1611], ["H", "2i", 0.1927, 0.6125, 0.9694], ["H", "2i", 0.2308, 0.2049, 0.6227], ["H", "2i", 0.245, 0.0795, 0.2507], ["H", "2i", 0.2486, 0.6724, 0.7343], ["H", "2i", 0.2803, 0.5255, 0.3283], ["H", "2i", 0.2648, 0.1237, 0.9971], ["H", "2i", 0.3427, 0.9342, 0.4995], ["H", "2i", 0.4916, 0.7817, 0.8941], ["H", "2i", 0.5145, 0.3885, 0.5606], ["O", "2i", 0.072, 0.6072, 0.7165], ["O", "2i", 0.149, 0.0613, 0.1932], ["O", "2i", 0.1667, 0.396, 0.4147], ["O", "2i", 0.406, 0.7313, 0.745], ["O", "2i", 0.4054, 0.0838, 0.3447], ["N", "2i", 0.0046, 0.9603, 0.242], ["N", "2i", 0.3917, 0.6078, 0.2936]], "relaxed_in": "r²SCAN+rVV10", "starting_structure": "a measured one from the Crystallography Open Database"}, "values": {"mean_charges_e": {"C": 0.35, "H": 0.23, "O": -1.15, "N": -0.97}, "charges_of_unlike_sites_e": {"C1": 1.72, "C2": -0.05, "C3": 0.64, "C4": -0.01, "C5": -0.04, "C6": -0.03, "C7": 0.01, "C8": 0.06, "C9": -0.03, "C10": 0.46, "C11": 0.01, "C12": 1.7, "C13": -0.03, "C14": 0.54, "H1": 0.07, "H2": 0.07, "H3": 0.13, "H4": 0.07, "H5": 0.11, "H6": 0.66, "H7": 0.66, "H8": 0.56, "H9": 0.07, "H10": 0.13, "H11": 0.11, "H12": 0.12, "O1": -1.26, "O2": -0.76, "O3": -1.25, "O4": -1.25, "O5": -1.25, "N1": -0.56, "N2": -1.38}, "mean_basin_volumes_Å3": {"C": 9.6, "H": 4.9, "O": 16.3, "N": 13.4}}, "ground_state": {"method": "r²SCAN+rVV10", "program": "our DFT code", "energy_above_hull_meV_per_atom": 266, "magnetic_order": "none"}, "notes_on_the_results": {"notes": ["The remaining notes are on the crystal's structure and ground state.", "Its volume ends 8% smaller than in the measured structure from which it began. The calculation leaves out thermal and zero-point expansion."]}, "run_times": {"this_property": ["Our DFT code, r²SCAN+rVV10 single point with Bader charges (66 atoms, 80 k-points): 35 s on 16 vCPUs (AMD EPYC)."]}}